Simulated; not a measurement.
{"formula": "Rb2HgAcF8", "space_group": "P-1", "property": "electric field gradients and quadrupole couplings", "method": {"name": "r²SCAN", "program": "dft", "known_error": "These runs use the DFT code's usual PAW data, as the ground state did."}, "notes": ["The gradients are for atoms at rest. Vzz is the tensor's principal value of largest size. A coupling is the size of eQVzz/h, for the isotope's tabulated quadrupole moment Q (Stone, IAEA, INDC(NDS)-0833, 2021). A site's number counts its element's sites in the structure's order.", "Spin–orbit coupling is left out, which can move the gradients at and beside Hg. In our tests it moved some heavy elements' by next to nothing, and Bi's in Bi₂Se₃ by over half.", "We haven't compared a gradient at Hg and Ac with measurement, so the known error doesn't cover it.", "The gradients are those of the magnetic state, whose order, uneven filling of the orbitals or slight distortion can give a site a gradient or an asymmetry that the structure's symmetry forbids. Where it makes a site's atoms differ, the largest is given. An NQR line leaves out the hyperfine field of that order, which would split it.", "The remaining notes are on the crystal's structure and ground state.", "r²SCAN can choose the wrong magnetic order, or give one to a crystal that really has none."], "caution": "Some of these results are doubtful; see the notes after them.", "values": {"sites": {"Rb": {"Vzz_1e21_V_per_m2": -6.36, "asymmetry": 0.36, "isotope": "87Rb", "quadrupole_coupling_size_MHz": 20.5, "highest_NQR_line_MHz": 10.5}, "Hg": {"Vzz_1e21_V_per_m2": 14.7, "asymmetry": 1.0, "isotope": "201Hg", "quadrupole_coupling_size_MHz": 137, "highest_NQR_line_MHz": 79.1}, "Ac": {"Vzz_1e21_V_per_m2": 35.8, "asymmetry": 0.45}, "F1": {"Vzz_1e21_V_per_m2": 2.52, "asymmetry": 0.79}, "F2": {"Vzz_1e21_V_per_m2": 16.3, "asymmetry": 0.15}, "F3": {"Vzz_1e21_V_per_m2": 20.6, "asymmetry": 0.08}, "F4": {"Vzz_1e21_V_per_m2": 1.84, "asymmetry": 0.94}}}, "structure": {"cell": {"a": 4.224, "b": 6.479, "c": 8.208, "alpha": 86.42, "beta": 89.37, "gamma": 86.14}, "sites": [["Rb", "2i", 0.4994, 0.5001, 0.7612], ["Hg", "1a", 0, 0, 0], ["Ac", "1b", 0, 0, 0.5], ["F", "2i", 0.0333, 0.2287, 0.256], ["F", "2i", 0.0457, 0.1839, 0.7788], ["F", "2i", 0.4075, 0.8109, 0.9851], ["F", "2i", 0.4917, 0.2127, 0.5196]], "relaxed_in": "r²SCAN", "starting_structure": "a calculated one from the Alexandria database"}, "ground_state": {"method": "r²SCAN", "program": "dft", "energy_above_hull_meV_per_atom": 59, "magnetic_order": "ferromagnetic", "kind_of_order_is_decided_in_this_method": false}, "notes_on_the_results": {"notes": ["Where the asymmetry is near 1, Vzz's sign and axis say little.", "The remaining notes are on the crystal's structure and ground state.", "The magnetic order is undecided, since the lowest states are too close to rank with confidence.", "At its size, the gap in r²SCAN is typically 20 to 40% too narrow, by our tests, and can be under half the real one."]}, "run_times": {"this_property": ["r²SCAN single point with electric field gradients (12 atoms, 180 k-points, spin-polarised): 2.5 min on 4 vCPUs (Intel Xeon)."]}}